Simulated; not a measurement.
{"formula": "Ti3MoB4", "space_group": "Pm", "property": "plasma frequency and Fermi velocity", "method": {"name": "r²SCAN", "program": "The DFT code and BoltzTraP2 26.3.1", "known_error": "In our tests on 28 metals, its plasma frequencies missed the measured ones by 13% in the median and were mostly too high, most of all in the magnets Fe and FeSn, at 1.7 and 2.6 times the measured."}, "notes": ["BoltzTraP2 interpolated the bands from 656 irreducible k-points. The sums over the Fermi surface are at 300 K, without spin–orbit coupling. The plasma frequency is Drude's, unscreened. All electrons are taken to have one mean free path λ, which isn't calculated. Correlations that make electrons heavier are left out."], "values": {"plasma_frequency_eV": 3.58, "rms_fermi_velocity_1e5_m_per_s": 3.57, "resistivity_times_mean_free_path_1e-16_ohm_m2": 14.9, "lowest_plasma_frequency_eV": 2.59, "highest_plasma_frequency_eV": 4.81, "resistivity_times_mean_free_path_along_best_axis_1e-16_ohm_m2": 8.58, "resistivity_times_mean_free_path_along_worst_axis_1e-16_ohm_m2": 27.4}, "structure": {"cell": {"a": 4.537, "b": 3.05, "c": 6.021, "beta": 90.36}, "sites": [["Ti", "1a", 0, 0, 0], ["Ti", "1a", 0.2609, 0, 0.4938], ["Ti", "1b", 0.5048, 0.5, 0.8478], ["Mo", "1b", 0.7561, 0.5, 0.3512], ["B", "1a", 0.4788, 0, 0.1414], ["B", "1a", 0.7769, 0, 0.6408], ["B", "1b", 0.2776, 0.5, 0.2014], ["B", "1b", 0.9811, 0.5, 0.701]], "relaxed_in": "r²SCAN", "starting_structure": "a calculated one from the Materials Project"}, "ground_state": {"method": "r²SCAN", "program": "dft", "energy_above_hull_meV_per_atom": 0, "magnetic_order": "none"}, "notes_on_the_results": {"notes": ["The plasma frequency is 4.81 eV along b, 2.92 normal to the bc plane and 2.59 along c, with a root mean square of 3.58. On their own k-mesh, these sums have 0.40 states per eV and atom at the Fermi level.", "The resistivity times λ is 8.58 × 10⁻¹⁶ Ω m² along b, 20.7 at 2° from the normal to the bc plane and 27.4 at 2° from c, with a harmonic mean of 14.9."]}, "run_times": {"this_property": ["r²SCAN single point with band energies, 3 runs (8 atoms, 540 k-points): from 9 s (bands at 246 k-points) to 21 s (bands at 656 k-points) on 16 vCPUs (AMD EPYC), summing to 42 s.", "BoltzTraP2, band interpolation and Boltzmann transport, 2 runs (8 atoms, 5 bands): 4 s (246 irreducible k-points) and 6 s (656 irreducible k-points) on 4 vCPUs (AMD EPYC).", "Together these used 12 vCPU-minutes."]}}